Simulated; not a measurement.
{"material": "amorphous Si₅₉Ca₄₁ oxide", "family": "silicate glasses and oxynitrides", "design": {"base": "Si", "second": "Ca", "second_percent": 41, "third": null, "third_percent": 0, "fourth": null, "fourth_percent": 0, "nitrogen": 0}, "nominal_atomic_percent": {"Ca": 15.83, "O": 61.39, "Si": 22.78}, "method": "One cell of this glass, which learned potentials quenched from the melt and DFT then relaxed. One cell's values scatter about the glass's. Springs kept the hot anions from pairing. So fast a quench leaves more disorder than a real glass has, and the composition may really crystallise or unmix. VASP then calculated the cells in r²SCAN+rVV10 at one k-point, without spin. A cell counts as relaxed if no force is over 0.15 eV/Å. A learned potential proposes how the ions follow a strain or a field, and directions in which it slides are pinned. That can leave one cell's modulus a fifth too high. The moduli are Voigt's averages, an upper bound. Neighbours are counted within 1.32 times the cation's usual distance to its three nearest anions, and their means are over the cations. The mean bond length averages each kind of bond's median. The formation energy is from the elements' crystals and molecules, whose runs had their own cutoff and k-meshes, with no correction. The electrons' responses are plain r²SCAN's. The spectrum is of independent electrons on a finer mesh, with the empty bands raised by HSE06's shift. Tauc's line is fitted where α is 30,000 to 200,000 per cm, and no gap is given where it ends well below the cells' lowest transitions. The index is at 633 nm, from ε∞ in a finite field, with that spectrum's dispersion.", "check_against_measurements": {"summary": "Against measurements on dense films and bulk glasses of oxides and oxynitrides, this method's mean error, and its root-mean-square error in a change, were: density 1% low and 5% (45 cases); Young's modulus 18% low and 21% (29 cases); index 1% high and 3% (34 cases); dielectric constant κ 3% low and 37% (76 cases); Tauc gap 13% low and 23% (31 cases, and 1 with no value). Over amorphous materials of all sorts, they were 1% high and 2% for 50 bond lengths, and 1% high and 13% for 53 coordination numbers. No formation energy or thermal conductivity was compared.", "properties": {"density": {"bar": "met", "least_change_taken_as_resolved": "12%"}, "Young's modulus": {"bar": "missed, with an error in a change of 21% (23% among films), against a bar of 11% and 64% for predicting no change", "least_change_taken_as_resolved": "26%"}, "refractive index": {"bar": "missed, with an error in a change of 4.1% among films, against a bar of 3.5% and 19% for predicting no change", "least_change_taken_as_resolved": "7%"}, "dielectric constant κ": {"bar": "missed, with an error in a change of 37% (45% among films), against a bar of 15% and 90% for predicting no change", "least_change_taken_as_resolved": "57%"}, "Tauc gap": {"bar": "missed, with an error in a change of 23%, against a bar of 9% and 39% for predicting no change", "least_change_taken_as_resolved": "26%"}, "mean bond length": {"bar": "missed, with an error in a change of 2.7% among films, against a bar of 2% and 22% for predicting no change", "least_change_taken_as_resolved": "4%"}, "mean coordination number": {"bar": "missed, with an error in a change of 13% (15% among films), against a bar of 10% and 69% for predicting no change", "least_change_taken_as_resolved": "17%"}}}, "atoms_in_the_cell": {"Ca": 16, "O": 62, "Si": 23}, "density_g_per_cm3": 2.711, "youngs_modulus_gpa": 72.307, "mean_coordination": 5.0, "mean_bond_length_angstrom": 2.035, "formation_energy_ev_per_atom": -3.147, "bulk_modulus_gpa": 47.548, "shear_modulus_gpa": 29.003, "failures": [], "structure_from_the_learned_potential": {"cubic_cell_side_angstrom": 11.255, "positions_angstrom": {"Ca": [[3.517, 9.417, 1.729], [8.679, 1.939, 4.907], [3.668, 5.722, 5.731], [0.434, 8.065, 6.713], [0.751, 4.445, 3.728], [3.228, 8.039, 9.663], [6.081, 7.098, 1.012], [8.825, 8.316, 9.634], [6.652, 7.557, 5.171], [6.207, 2.524, 8.464], [0.169, 3.176, 6.966], [2.737, 0.305, 9.998], [10.491, 1.589, 9.583], [5.745, 0.229, 2.57], [0.66, 10.923, 4.344], [9.656, 7.925, 2.702]], "O": [[4.68, 9.907, 3.746], [10.273, 6.171, 10.294], [6.996, 9.918, 6.051], [5.793, 5.378, 5.258], [0.436, 11.123, 10.085], [3.995, 0.235, 0.853], [3.141, 4.519, 3.858], [10.021, 6.034, 3.781], [10.032, 1.579, 0.682], [7.281, 6.869, 8.035], [8.329, 10.959, 1.48], [7.947, 4.195, 4.117], [3.099, 10.017, 8.333], [10.508, 3.722, 2.253], [10.156, 3.9, 5.348], [8.311, 8.279, 0.767], [1.27, 6.62, 2.485], [9.789, 7.373, 7.753], [9.048, 4.872, 8.442], [1.485, 6.542, 5.18], [9.049, 10.508, 8.293], [2.779, 8.284, 3.624], [2.041, 9.453, 11.234], [7.629, 5.941, 10.377], [10.816, 10.247, 1.154], [9.124, 3.853, 11.042], [1.223, 7.154, 8.688], [2.832, 3.564, 7.161], [2.228, 2.076, 0.549], [2.506, 0.92, 6.677], [0.216, 8.611, 4.046], [8.514, 5.931, 5.938], [6.382, 10.974, 8.402], [1.467, 6.643, 11.135], [2.696, 4.069, 9.954], [7.383, 0.299, 3.998], [6.057, 9.525, 1.219], [5.632, 3.711, 3.195], [0.299, 3.54, 11.039], [8.072, 1.46, 9.513], [3.676, 7.079, 1.145], [10.188, 0.64, 3.198], [4.732, 11.05, 6.436], [5.872, 4.677, 8.715], [7.7, 10.134, 10.39], [5.346, 7.121, 9.902], [4.151, 2.485, 5.13], [6.702, 6.268, 2.993], [10.984, 8.542, 10.441], [0.113, 10.236, 6.864], [3.845, 2.104, 2.614], [6.932, 1.403, 6.537], [2.313, 4.635, 1.217], [8.217, 8.908, 4.04], [2.649, 9.8, 5.663], [9.308, 10.915, 5.566], [4.473, 7.886, 5.617], [1.313, 2.263, 8.804], [2.015, 0.152, 2.572], [4.014, 1.974, 8.973], [10.166, 1.407, 7.252], [1.407, 2.638, 5.152]], "Si": [[3.227, 10.725, 6.91], [2.773, 2.948, 8.732], [0.374, 7.07, 10.035], [6.282, 11.217, 6.773], [10.035, 11.065, 7.039], [6.475, 4.937, 3.877], [9.878, 0.266, 1.7], [1.367, 7.507, 3.889], [2.762, 2.351, 5.946], [2.936, 1.109, 1.703], [7.573, 9.713, 0.738], [4.135, 3.295, 3.677], [7.799, 11.206, 9.161], [2.299, 6.279, 1.234], [8.714, 6.236, 7.495], [0.488, 9.894, 11.075], [7.994, 10.302, 4.772], [3.788, 9.016, 4.717], [9.229, 5.043, 4.713], [1.908, 3.591, 0.046], [9.032, 5.139, 10.087], [10.289, 3.214, 0.811], [6.348, 6.086, 9.21]]}}, "structure_relaxed_by_dft": {"cubic_cell_side_angstrom": 11.176, "positions_angstrom": {"Ca": [[3.519, 9.337, 1.726], [8.68, 1.939, 4.869], [3.668, 5.671, 5.772], [0.472, 8.036, 6.678], [0.782, 4.397, 3.683], [3.21, 7.986, 9.622], [6.04, 7.015, 0.983], [8.74, 8.261, 9.539], [6.627, 7.504, 5.116], [6.169, 2.565, 8.371], [0.189, 3.19, 6.909], [2.701, 0.316, 9.919], [10.402, 1.612, 9.517], [5.735, 0.248, 2.54], [0.679, 10.885, 4.361], [9.662, 7.913, 2.633]], "O": [[4.685, 9.842, 3.742], [10.163, 6.113, 10.207], [6.959, 9.846, 5.999], [5.77, 5.297, 5.233], [0.405, 11.063, 10.031], [3.984, 0.238, 0.839], [3.143, 4.517, 3.873], [9.976, 6.02, 3.69], [9.947, 1.544, 0.682], [7.238, 6.839, 7.944], [8.251, 10.863, 1.5], [7.921, 4.15, 4.053], [3.064, 9.929, 8.297], [10.394, 3.653, 2.291], [10.132, 3.912, 5.297], [8.248, 8.189, 0.734], [1.258, 6.581, 2.486], [9.756, 7.3, 7.694], [8.949, 4.804, 8.352], [1.486, 6.479, 5.19], [8.99, 10.458, 8.247], [2.822, 8.172, 3.617], [2.02, 9.381, 11.168], [7.508, 5.849, 10.271], [10.719, 10.132, 1.171], [9.014, 3.814, 10.992], [1.242, 7.068, 8.623], [2.772, 3.561, 7.089], [2.178, 2.037, 0.524], [2.476, 0.915, 6.669], [0.252, 8.575, 4.056], [8.462, 5.909, 5.845], [6.319, 10.902, 8.347], [1.415, 6.569, 11.082], [2.68, 4.079, 9.899], [7.352, 0.329, 3.973], [5.986, 9.432, 1.216], [5.606, 3.651, 3.145], [0.262, 3.537, 10.98], [7.994, 1.491, 9.462], [3.658, 7.011, 1.119], [10.123, 0.641, 3.204], [4.686, 10.959, 6.38], [5.698, 4.712, 8.552], [7.636, 10.074, 10.328], [5.315, 7.145, 9.807], [4.142, 2.448, 5.108], [6.645, 6.222, 2.97], [10.892, 8.476, 10.339], [0.165, 10.202, 6.856], [3.757, 2.104, 2.604], [6.898, 1.406, 6.489], [2.283, 4.576, 1.255], [8.178, 8.849, 3.968], [2.616, 9.715, 5.622], [9.279, 10.816, 5.53], [4.475, 7.838, 5.652], [1.301, 2.275, 8.77], [1.987, 0.103, 2.541], [4.004, 1.992, 8.895], [10.088, 1.435, 7.18], [1.392, 2.565, 5.071]], "Si": [[3.188, 10.635, 6.874], [2.758, 2.965, 8.673], [0.357, 6.996, 9.952], [6.234, 11.142, 6.717], [9.987, 11.005, 7.002], [6.441, 4.878, 3.838], [9.801, 0.247, 1.712], [1.383, 7.446, 3.896], [2.738, 2.32, 5.899], [2.896, 1.085, 1.683], [7.503, 9.621, 0.736], [4.11, 3.272, 3.662], [7.73, 11.152, 9.109], [2.277, 6.222, 1.239], [8.665, 6.182, 7.407], [0.468, 9.814, 11.001], [7.961, 10.233, 4.724], [3.795, 8.943, 4.712], [9.194, 5.027, 4.627], [1.874, 3.566, 0.051], [8.929, 5.075, 10.002], [10.184, 3.181, 0.835], [6.26, 6.076, 9.092]]}}, "run_times": ["melt and quench on the learned potential PET-MAD-S 1.6 (with VASP's single points, to correct its pressure), 6 runs (101 atoms): 5,665 to 7,943 s each on 4 vCPUs (AMD EPYC).", "r²SCAN+rVV10 relaxation in VASP, 6 runs (101 atoms): 325 to 562 s each on 16 vCPUs (AMD EPYC, Intel Xeon).", "r²SCAN response to a field in VASP, 4 runs (101 atoms): 1,352 to 2,038 s each on 16 vCPUs (AMD EPYC, Intel Xeon).", "r²SCAN response to a field in VASP (again, by damped steps, as the Born charges had missed their sum rule) (101 atoms): 3,876 s on 16 vCPUs (AMD EPYC).", "r²SCAN+rVV10 force constants in VASP, 4 runs (101 atoms): 446 to 1,249 s each on 16 vCPUs (AMD EPYC, Intel Xeon).", "r²SCAN+rVV10 elastic constants in VASP, 5 runs (101 atoms): 855 to 1,158 s each on 16 vCPUs (AMD EPYC, Intel Xeon).", "HSE06 levels in VASP, 4 runs (101 atoms): 156 to 573 s each on 16 vCPUs (AMD EPYC, Intel Xeon).", "r²SCAN optical spectrum in VASP, 4 runs (101 atoms): 409 to 1,372 s each on 16 vCPUs (AMD EPYC, Intel Xeon).", "r²SCAN+rVV10 elastic constants in VASP, with no result: 710 s on 16 vCPUs (Intel Xeon)."]}